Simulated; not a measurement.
{"formula": "CaMg2Al2N4", "space_group": "Cm", "property": "lattice thermal conductivity", "of": {"temperature_K": 600}, "method": {"name": "the phonons' Boltzmann equation with three-phonon, four-phonon and isotope scattering, and wave-like tunnelling between branches, on forces from r²SCAN", "program": "The DFT code, phono3py 4.13 and FourPhonon 1.3, with our own scripts for the force constants", "known_error": "In our test of r²SCAN near 300 K on 44 crystals that are bonded in three dimensions, it lay typically 13% above single crystals' measured values and 50% above polycrystals', and one in ten was off by a factor of 2."}, "notes": ["The crystal is taken as perfectly ordered, and any mixing of its elements on one kind of site, as in a solid solution, would usually lower the conductivity, and greatly if their masses differ widely.", "The conductivity is a mean over directions, for the perfect lattice as it is at 0 K, whether or not that survives to this temperature.", "The force constants were fitted to the forces in 158 randomly displaced supercells, with Born charges found by perturbation theory with r²SCAN.", "The strongest bonds set the cubic forces' share, which says little of a loosely held atom.", "The carriers' medians are weighted by the heat that each mode carries, and that of the free path needn't be the product of the other two. These medians follow whichever modes still carry the heat, so more scattering can raise them.", "Branches are counted from the lowest at each wavevector.", "The phonons' mesh has 1,050 wavevectors, and a listed mode's share of the heat is that of all its equivalent wavevectors together. The modes nearest Γ also stand for the longer waves that the mesh misses, so their shares, and those of the lowest frequencies, depend on the mesh.", "Tunnelling between branches is in the conductivity, and is left out of the shares of the heat and of the medians.", "An element's sites are numbered in the order in which the structure lists them.", "Wavevectors q are in the reciprocal axes of the conventional cell.", "The remaining notes are on the crystal's structure and ground state.", "The gap in r²SCAN is typically 20 to 30% too narrow, by our tests."], "caution": "The crystal's structure or ground state is in some doubt; see the notes after the results.", "values": {"conductivity_W_per_m_K": 6.3, "conductivity_by_axis_W_per_m_K": {"a": 5.0, "b": 8.4, "c": 5.1}, "principal_conductivities_W_per_m_K": [4.9, 5.7, 8.4], "isotopically_pure_conductivity_W_per_m_K": 6.4, "conductivity_in_100_nm_grains_W_per_m_K": 5.0, "conductivity_by_axis_within_one_100_nm_grain_W_per_m_K": {"a": 3.8, "b": 7.0, "c": 3.9}, "frequency_below_which_heat_is_carried_in_100_nm_grains_cm-1": {"50%": 141, "90%": 435}, "percent_of_heat_by_the_lowest_three_branches_in_100_nm_grains": 57, "lattice_thermal_diffusivity_mm2_per_s": 2.0, "isochoric_heat_capacity_MJ_per_m3_K": 3.13, "heat_carriers": {"median_free_path_nm": 14, "median_speed_km_per_s": 4.5, "median_lifetime_ps": 3.1, "percent_of_heat_capacity_that_carries_half_the_heat": 1.1}, "frequency_below_which_heat_is_carried_cm-1": {"50%": 115, "90%": 389}, "percent_of_heat_by_frequency_cm-1": {"0 to 50": 13, "50 to 100": 30, "100 to 150": 18, "150 to 200": 10, "200 to 250": 5, "250 to 300": 5, "300 to 350": 4, "350 to 400": 3, "400 to 450": 2, "450 to 500": 2, "over 500": 5}, "percent_of_heat_by_branch": {"1": 18, "2": 30, "3": 18, "4": 4, "5": 4, "6": 3, "7 to 27": 24}, "modes_that_carry_the_most_heat": [{"branch": 3, "at": "q = (0, 1/15, 0)", "equivalent_wavevectors": 2, "frequency_cm-1": 65, "speed_km_per_s": 9.3, "lifetime_ps": 13, "percent_of_heat": 2.7}, {"branch": 2, "at": "q = (1/5, 0, −1/7)", "equivalent_wavevectors": 2, "frequency_cm-1": 36, "speed_km_per_s": 6.2, "lifetime_ps": 30, "percent_of_heat": 2.4}, {"branch": 2, "at": "q = (1/5, 1/15, −1/7)", "equivalent_wavevectors": 4, "frequency_cm-1": 50, "speed_km_per_s": 5.4, "lifetime_ps": 20, "percent_of_heat": 2.3}, {"branch": 3, "at": "q = (0, 0, 1/7)", "equivalent_wavevectors": 2, "frequency_cm-1": 71, "speed_km_per_s": 8.8, "lifetime_ps": 8.4, "percent_of_heat": 1.6}, {"branch": 1, "at": "q = (0, 1/15, 0)", "equivalent_wavevectors": 2, "frequency_cm-1": 32, "speed_km_per_s": 5.0, "lifetime_ps": 27, "percent_of_heat": 1.6}, {"branch": 2, "at": "q = (0, 1/15, 0)", "equivalent_wavevectors": 2, "frequency_cm-1": 35, "speed_km_per_s": 5.2, "lifetime_ps": 25, "percent_of_heat": 1.6}, {"branch": 1, "at": "q = (1/5, 1/15, −1/7)", "equivalent_wavevectors": 4, "frequency_cm-1": 48, "speed_km_per_s": 5.3, "lifetime_ps": 14, "percent_of_heat": 1.5}, {"branch": 3, "at": "q = (1/5, 0, 0)", "equivalent_wavevectors": 2, "frequency_cm-1": 75, "speed_km_per_s": 8.7, "lifetime_ps": 7.9, "percent_of_heat": 1.5}], "heat_capacity_weighted_anharmonic_linewidth_percent_of_frequency": 2.3, "cubic_forces_at_classical_thermal_displacements_percent_of_harmonic": 20, "four_phonon_percent_of_heat_carrying_phonons_scattering": 13, "tunnelling_percent_of_conductivity": 9}, "structure": {"cell": {"a": 11.291, "b": 3.264, "c": 8.027, "beta": 133.36}, "sites": [["Ca", "2a", 0, 0, 0], ["Mg", "2a", 0.1978, 0, 0.8375], ["Mg", "2a", 0.6685, 0, 0.4817], ["Al", "2a", 0.412, 0, 0.6134], ["Al", "2a", 0.8458, 0, 0.2077], ["N", "2a", 0.2853, 0, 0.6865], ["N", "2a", 0.4304, 0, 0.1884], ["N", "2a", 0.6258, 0, 0.9077], ["N", "2a", 0.8577, 0, 0.4523]], "relaxed_in": "r²SCAN", "starting_structure": "a calculated one, made by putting other elements into a structure from the Materials Project or the Crystallography Open Database and relaxing it with the learned potential PET-OMat"}, "ground_state": {"method": "r²SCAN", "program": "dft", "energy_above_hull_meV_per_atom": 8, "magnetic_order": "none"}, "notes_on_the_results": {"notes": ["The direction of the lowest principal value lies 20° from a.", "The conductivity would be 16% higher without four-phonon scattering, and 2% lower in the relaxation-time approximation.", "Our own correction for the longest sound waves, which phono3py's mesh samples poorly, gives 11% of the conductivity.", "The grains' walls are taken to scatter every phonon. The conductivity in grains includes 0.56 W/(m K) of tunnelling, which was calculated again with the walls' scattering added to the modes' widths. The values by axis within one grain include tunnelling.", "Tunnelling isn't calculated again for the mean values without four-phonon scattering and with one isotope of each element, but is held at 0.56 W/(m K).", "By the fitted force constants, the lowest optical mode at Γ is 124 cm⁻¹, with 49% of its kinetic energy on N (36% on N4), 26% on Ca, 13% on Mg and 11% on Al; and the lowest mode of the waves that double the cell, at q = (0, 0, 1/2), is 100 cm⁻¹, moving the atoms mostly along b, with 80% of its kinetic energy on Ca. A mode can be low because its atoms are heavy, so these shares needn't show which atom is held most loosely.", "A separate calculation of its harmonic spectrum, by frozen waves, found no imaginary mode at its own wavevectors.", "The remaining notes are on the crystal's structure and ground state.", "The crystal lies 8 meV per atom above another structure of this formula, one from our own calculations in space group P4/m."]}, "run_times": {"this_property": ["Drawing of randomly displaced supercells: 2 s on 4 vCPUs (AMD EPYC).", "r²SCAN single point, 146 runs: from 6 s (27 atoms, 2×2×2 k-mesh) to 20 s (45 atoms, 8 k-points) on 4 vCPUs (AMD EPYC), summing to 28 min.", "r²SCAN single point, 16 runs (45 atoms, 12 k-points): 7 to 10 s each on 16 vCPUs (AMD EPYC), summing to 2.1 min.", "r²SCAN DFPT permittivity and Born charges with their ground state (9 atoms, 160 k-points, further k-points of its own for the field's response): 10 s on 16 vCPUs (AMD EPYC).", "phono3py and FourPhonon, phonon Boltzmann transport with three-phonon scattering and randomly sampled four-phonon processes, after a fit of force constants to given forces (9 atoms, 1,050 three-phonon q-points): 6.2 min on 16 vCPUs (AMD EPYC).", "Together these used 4.1 vCPU-hours."]}}